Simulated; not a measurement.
{"formula": "Ca4V2O9", "space_group": "P-3c1", "property": "spin–orbit splittings at the band edges", "method": {"name": "r²SCAN with spin–orbit coupling", "program": "dft", "known_error": "In our tests on 11 semiconductors with no atom heavier than tellurium, r²SCAN's split-off energies were typically 5% under the measured ones (in Carrier and Wei, arXiv:cond-mat/0403409), while its gaps are usually too narrow, and its spin splittings have had only one test against measurement (Sakano et al., arXiv:1205.3005)."}, "notes": ["The bands, and so the gap, were made self-consistent with spin–orbit coupling, with no atom moved.", "The crystal has an inversion, which with time reversal keeps every level twofold, so no band's spins are split.", "The remaining notes are on the crystal's structure and ground state.", "In our tests on thirteen oxides of pentavalent V, the gap in r²SCAN was from 13% narrower than the measured one to 30% wider, and more often wider."], "values": {"r²SCAN_gap_without_the_coupling_eV": 2.36, "r²SCAN_gap_with_the_coupling_eV": 2.36, "valence_top_at": "Γ", "conduction_bottom_at": "M", "valence_spin_splitting_meV": 0, "valence_spin_splitting_coefficient_α_eV_Å": 0, "conduction_spin_splitting_meV": 0, "conduction_spin_splitting_coefficient_α_eV_Å": 0}, "structure": {"cell": {"a": 5.496, "c": 14.283}, "sites": [["Ca", "4d", "1/3", "2/3", 0.0305], ["Ca", "4d", "1/3", "2/3", 0.3034], ["V", "4c", 0, 0, 0.1477], ["O", "6f", 0.2563, 0, 0.25], ["O", "12g", 0.0434, 0.3079, 0.9093]], "relaxed_in": "r²SCAN", "starting_structure": "a guess, made by putting other elements into a known structure and scaling its cell"}, "ground_state": {"method": "r²SCAN", "program": "dft", "energy_above_hull_meV_per_atom": 125, "magnetic_order": "none"}, "notes_on_the_results": {"notes": ["Without the coupling, neither edge is a threefold level that lies clear of the other bands, so no split-off energy is given."]}, "run_times": {"this_property": ["r²SCAN+SOC single point with band energies (30 atoms, 36 k-points, with a search for the band edges over many further k-points): 22 s on 16 vCPUs (AMD EPYC)."]}}